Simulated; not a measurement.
{"material": "amorphous Si₈₃N₁₇ at 2.444 g/cm³", "family": "covalent amorphous films", "design": {"base": "Si", "second": "N", "second_percent": 17, "third": null, "third_percent": 0, "fourth": null, "fourth_percent": 0, "packing": 99}, "nominal_atomic_percent": {"N": 17.0, "Si": 83.0}, "method": "One cell of this glass, which learned potentials quenched from the melt and DFT then relaxed. One cell's values scatter about the glass's. Springs hindered gas molecules from forming while it was hot, and where there is Si they also hinder any O from bonding to C or H. The density is an input. So fast a quench leaves far more dangling bonds than a real film has, and the composition may really crystallise or unmix. VASP then calculated the cells in r²SCAN+rVV10 at one k-point, without spin. A cell counts as relaxed if no force is over 0.15 eV/Å. A learned potential proposes how the ions follow a strain or a field, and directions in which it slides are pinned. That can leave one cell's modulus a fifth too high. The moduli are Voigt's averages, an upper bound. Neighbours are counted within 0.4 Å of the sum of their covalent radii but not across four-membered rings, and their means are over the atoms other than hydrogen. The mean bond length averages each kind of bond's median, and leaves out bonds to hydrogen. The formation energy is from the elements' crystals and molecules, whose runs had their own cutoff and k-meshes, with no correction. The electrons' responses are plain r²SCAN's. The spectrum is of independent electrons on a finer mesh, with the empty bands raised by HSE06's shift. The index is at 633 nm, from ε∞ in a finite field, with that spectrum's dispersion. A defect's absorption can pull a cell's index below √ε∞.", "check_against_measurements": {"summary": "Against measurements on deposited films, at their measured densities, this method's mean error, and its root-mean-square error in a change, were: Young's modulus 15% high and 31% (9 cases, and 4 with no value); index 31% high and 76% (10 cases, and 7 with no value); dielectric constant κ 4% low and 23% (13 cases, and 1 with no value). Over amorphous materials of all sorts, they were 1% high and 2% for 50 bond lengths, and 1% high and 13% for 53 coordination numbers. The index did no better than predicting no change. No formation energy or thermal conductivity was compared.", "properties": {"Young's modulus": {"bar": "missed, with an error in a change of 31%, against a bar of 22% and 143% for predicting no change", "least_change_taken_as_resolved": "37%"}, "dielectric constant κ": {"bar": "missed, with an error in a change of 23%, against a bar of 15% and 40% for predicting no change", "least_change_taken_as_resolved": "27%"}, "mean bond length": {"bar": "missed, with an error in a change of 2.7% among films, against a bar of 2% and 22% for predicting no change", "least_change_taken_as_resolved": "4%"}, "mean coordination number": {"bar": "missed, with an error in a change of 13% (15% among films), against a bar of 10% and 69% for predicting no change", "least_change_taken_as_resolved": "17%"}}, "failed": {"refractive index": "an error in a change of 76%, against a bar of 3.5% and 18% for predicting no change"}}, "atoms_in_the_cell": {"N": 16, "Si": 81}, "density_g_per_cm3": 2.444, "youngs_modulus_gpa": 134.66, "mean_coordination": 3.897, "mean_bond_length_angstrom": 2.214, "formation_energy_ev_per_atom": -0.038, "pressure_gpa": -1.457, "bulk_modulus_gpa": 88.015, "shear_modulus_gpa": 54.08, "hse06_gap_between_levels_at_gamma_ev": 0.65, "failures": ["It gave no response to a field. Its ε∞ was very uneven or far too large, as a level in the gap can make it, and is left out."], "structure_from_the_learned_potential": {"cubic_cell_side_angstrom": 11.93, "positions_angstrom": {"N": [[11.316, 11.114, 0.588], [8.937, 9.55, 0.26], [6.051, 9.603, 0.82], [0.758, 2.146, 9.051], [7.947, 7.851, 2.096], [11.421, 8.407, 1.573], [7.392, 10.476, 3.149], [9.029, 5.272, 1.144], [6.142, 0.447, 1.491], [9.989, 9.84, 2.969], [1.548, 0.711, 11.258], [0.428, 10.528, 9.883], [11.668, 0.289, 6.841], [3.53, 2.411, 9.91], [5.337, 4.557, 8.688], [2.647, 11.849, 8.716]], "Si": [[0.092, 0.423, 5.093], [1.527, 5.281, 7.455], [9.98, 3.979, 10.338], [4.193, 11.529, 7.873], [9.919, 6.835, 7.557], [10.575, 3.436, 6.497], [7.976, 6.09, 2.291], [6.02, 4.157, 11.826], [2.47, 8.594, 5.341], [0.845, 11.063, 11.477], [2.469, 4.662, 2.762], [8.439, 3.914, 0.166], [0.129, 4.727, 2.874], [2.824, 7.15, 7.071], [5.416, 8.449, 5.152], [10.945, 9.526, 9.624], [8.49, 3.674, 7.937], [4.661, 6.36, 5.942], [10.803, 5.05, 0.884], [11.47, 7.289, 10.334], [7.88, 11.916, 4.046], [8.336, 9.065, 3.294], [10.242, 11.666, 3.569], [2.15, 1.275, 9.69], [3.213, 8.475, 8.924], [6.022, 10.772, 2.166], [11.778, 2.892, 4.325], [4.078, 10.274, 5.831], [9.467, 6.223, 9.761], [10.382, 9.149, 7.402], [6.168, 4.993, 7.153], [9.421, 2.989, 4.167], [8.129, 0.675, 10.877], [8.881, 1.754, 0.931], [4.863, 10.291, 11.579], [4.39, 2.431, 11.498], [4.416, 3.046, 8.501], [1.195, 5.537, 9.742], [2.505, 7.435, 0.456], [7.487, 0.083, 6.408], [5.788, 5.135, 2.009], [0.882, 9.999, 4.452], [1.699, 10.361, 8.697], [0.326, 3.38, 10.342], [3.79, 6.427, 2.093], [5.42, 5.622, 10.113], [2.85, 2.705, 1.423], [8.216, 9.89, 7.092], [7.323, 7.194, 10.376], [2.636, 9.799, 0.449], [7.487, 8.583, 0.559], [1.933, 1.946, 5.021], [5.766, 0.542, 11.722], [2.634, 10.151, 2.755], [11.053, 6.37, 4.221], [8.904, 10.358, 10.609], [7.092, 1.554, 2.481], [8.059, 6.241, 6.311], [8.439, 2.174, 6.121], [9.317, 1.901, 9.222], [0.133, 7.087, 0.619], [5.625, 1.368, 7.304], [11.471, 5.614, 6.392], [3.644, 1.672, 3.379], [7.704, 8.355, 5.411], [7.341, 9.237, 9.185], [3.73, 4.501, 4.79], [10.395, 9.732, 1.164], [8.909, 5.347, 4.309], [0.243, 10.506, 6.818], [3.81, 8.24, 3.484], [5.507, 3.222, 3.532], [2.798, 3.433, 6.695], [4.302, 11.374, 3.704], [11.399, 1.634, 7.945], [10.979, 0.736, 1.461], [11.316, 8.597, 3.318], [6.273, 3.083, 5.762], [3.212, 6.618, 10.364], [5.097, 9.842, 9.287], [0.875, 2.0, 0.355]]}}, "structure_relaxed_by_dft": {"cubic_cell_side_angstrom": 11.93, "positions_angstrom": {"N": [[11.365, 11.153, 0.646], [8.941, 9.577, 0.299], [6.052, 9.598, 0.829], [0.816, 2.148, 9.011], [7.942, 7.833, 2.121], [11.417, 8.421, 1.594], [7.387, 10.469, 3.161], [9.002, 5.295, 1.111], [6.184, 0.433, 1.483], [9.969, 9.807, 3.013], [1.593, 0.693, 11.213], [0.414, 10.532, 9.898], [11.712, 0.251, 6.862], [3.559, 2.402, 9.896], [5.334, 4.584, 8.674], [2.649, 11.813, 8.698]], "Si": [[0.131, 0.338, 5.109], [1.569, 5.277, 7.431], [10.105, 4.015, 10.478], [4.182, 11.522, 7.845], [9.93, 6.839, 7.549], [10.501, 3.537, 6.737], [7.959, 6.063, 2.296], [6.021, 4.148, 11.814], [2.474, 8.606, 5.388], [0.849, 11.078, 11.496], [2.436, 4.661, 2.741], [8.428, 3.892, 0.165], [0.088, 4.7, 2.757], [2.826, 7.172, 7.109], [5.41, 8.446, 5.11], [10.932, 9.528, 9.639], [8.529, 3.796, 8.14], [4.619, 6.386, 5.928], [10.785, 5.13, 0.81], [11.459, 7.304, 10.307], [7.89, 11.917, 4.067], [8.32, 9.046, 3.325], [10.217, 11.655, 3.58], [2.188, 1.256, 9.661], [3.244, 8.482, 8.945], [6.024, 10.776, 2.175], [11.673, 2.54, 3.564], [4.11, 10.279, 5.807], [9.464, 6.177, 9.747], [10.324, 9.167, 7.417], [6.123, 5.035, 7.114], [9.598, 3.034, 4.558], [8.173, 0.692, 10.893], [8.93, 1.768, 0.989], [4.873, 10.296, 11.581], [4.412, 2.419, 11.486], [4.429, 3.057, 8.487], [1.199, 5.558, 9.704], [2.487, 7.443, 0.451], [7.411, 0.06, 6.392], [5.768, 5.117, 1.997], [0.856, 9.933, 4.485], [1.696, 10.332, 8.726], [0.399, 3.375, 10.297], [3.775, 6.421, 2.077], [5.42, 5.634, 10.115], [2.856, 2.705, 1.392], [8.17, 9.892, 7.079], [7.34, 7.187, 10.39], [2.638, 9.803, 0.455], [7.497, 8.581, 0.584], [1.773, 2.045, 4.863], [5.807, 0.541, 11.718], [2.603, 10.138, 2.763], [11.051, 6.289, 4.209], [8.919, 10.37, 10.638], [7.121, 1.565, 2.489], [8.055, 6.226, 6.314], [8.346, 2.175, 6.358], [9.343, 1.911, 9.205], [0.123, 7.147, 0.584], [5.514, 1.381, 7.171], [11.509, 5.621, 6.405], [3.64, 1.677, 3.345], [7.683, 8.331, 5.422], [7.361, 9.23, 9.197], [3.708, 4.539, 4.76], [10.413, 9.781, 1.199], [8.899, 5.316, 4.321], [0.23, 10.463, 6.867], [3.762, 8.211, 3.497], [5.495, 3.235, 3.533], [2.779, 3.408, 6.617], [4.264, 11.378, 3.675], [11.435, 1.64, 7.936], [11.076, 0.863, 1.577], [11.284, 8.547, 3.338], [6.248, 3.119, 5.754], [3.211, 6.629, 10.37], [5.122, 9.85, 9.286], [0.915, 1.995, 0.282]]}}, "run_times": ["melt and quenches on learned NEPs in LAMMPS, and an anneal on PET-MAD-S 1.6, 6 runs (97 to 104 atoms): 4,519 to 6,346 s each on 4 vCPUs (AMD EPYC, Intel Xeon).", "r²SCAN+rVV10 relaxation in VASP, 6 runs (97 to 104 atoms): 559 to 1,216 s each on 16 vCPUs (AMD EPYC).", "r²SCAN response to a field in VASP, 3 runs (97 to 104 atoms): 2,479 to 4,710 s each on 16 vCPUs (AMD EPYC).", "r²SCAN+rVV10 force constants in VASP, 3 runs (97 to 104 atoms): 716 to 1,549 s each on 16 vCPUs (AMD EPYC).", "r²SCAN+rVV10 elastic constants in VASP, 6 runs (97 to 104 atoms): 712 to 1,656 s each on 16 vCPUs (AMD EPYC, Intel Xeon).", "HSE06 levels in VASP, 4 runs (97 to 104 atoms): 109 to 160 s each on 16 vCPUs (AMD EPYC).", "r²SCAN optical spectrum in VASP, 4 runs (97 to 104 atoms): 328 to 920 s each on 16 vCPUs (AMD EPYC, Intel Xeon).", "r²SCAN response to a field in VASP, with no result: 44 s on 16 vCPUs (Intel Xeon)."]}